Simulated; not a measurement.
{"formula": "La8Ge5Sb", "space_group": "I-4", "property": "electric field gradients and quadrupole couplings", "method": {"name": "r²SCAN", "program": "dft", "known_error": "In our tests on 74 crystals, 83 quadrupole couplings of various elements lay typically 10% from the measured ones, and within 25% four times in five, though small ones can be far off."}, "notes": ["The gradients are for atoms at rest. Vzz is the tensor's principal value of largest size. A coupling is the size of eQVzz/h, for the isotope's tabulated quadrupole moment Q (Stone, IAEA, INDC(NDS)-0833, 2021). A site's number counts its element's sites in the structure's order.", "Spin–orbit coupling is left out, which can move the gradients at and beside Sb. In our tests it moved some heavy elements' by next to nothing, and Bi's in Bi₂Se₃ by over half.", "At La1, La2, Ge1 and Ge2, a coarser mesh of k-points may change the gradient by up to a quarter, or by 0.04 × 10²¹ V/m² where it is small."], "structure": {"cell": {"a": 9.472, "c": 9.415}, "sites": [["La", "8g", 0.0647, 0.313, 0.9376], ["La", "8g", 0.0689, 0.1737, 0.312], ["Ge", "2a", 0, 0, 0], ["Ge", "8g", 0.1266, 0.2493, 0.6245], ["Sb", "2c", 0, 0.5, 0.25]], "relaxed_in": "r²SCAN", "starting_structure": "a calculated one from the Alexandria database"}, "values": {"sites": {"La1": {"Vzz_1e21_V_per_m2": -4.64, "asymmetry": 0.27, "isotope": "139La", "quadrupole_coupling_size_MHz": 23.1, "highest_NQR_line_MHz": 4.91}, "La2": {"Vzz_1e21_V_per_m2": -6.97, "asymmetry": 0.74, "isotope": "139La", "quadrupole_coupling_size_MHz": 34.7, "highest_NQR_line_MHz": 7.01}, "Ge1": {"Vzz_1e21_V_per_m2": 4.94, "asymmetry": 0.0, "isotope": "73Ge", "quadrupole_coupling_size_MHz": 23.4, "highest_NQR_line_MHz": 3.9}, "Ge2": {"Vzz_1e21_V_per_m2": 4.48, "asymmetry": 0.37, "isotope": "73Ge", "quadrupole_coupling_size_MHz": 21.2, "highest_NQR_line_MHz": 3.5}, "Sb": {"Vzz_1e21_V_per_m2": 6.33, "asymmetry": 0.0, "Vzz_axis": "along c", "isotope": "121Sb", "quadrupole_coupling_size_MHz": 83.1, "highest_NQR_line_MHz": 24.9}}}, "ground_state": {"method": "r²SCAN", "program": "dft", "energy_above_hull_meV_per_atom": 4, "magnetic_order": "none"}, "notes_on_the_results": {"notes": ["By Löwdin's projections, Sb's p orbital along the axis of Vzz holds 1.27 electrons, and the two across it 1.28 each on average. These counts move charge from anions to cations, so they compare only between sites with like neighbours, and to about 0.03 electron. In our tests an imbalance of under 0.2 electron followed the gradient poorly."]}, "run_times": {"this_property": ["r²SCAN single point with electric field gradients, 2 runs (14 atoms): 21 s (6×6×6 k-mesh) and 43 s (500 k-points) on 16 vCPUs (AMD EPYC).", "r²SCAN single point (14 atoms, 6×6×6 k-mesh): 31 s on 16 vCPUs (AMD EPYC).", "Together these used 25 vCPU-minutes."]}}